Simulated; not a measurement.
{"formula": "VFe5Al4", "space_group": "P4/mmm", "property": "optical response and colour of a metal", "method": {"name": "r²SCAN", "program": "dft", "known_error": "In our tests on 21 metals, its reflectance near 633 nm missed the measured one by 4 percentage points in the median, but by 19 to 28 in copper, TiN and AuAl₂, and in an earlier test by 38 in VN."}, "notes": ["The spectrum is that of independent particles, without local fields or spin–orbit coupling. The free electrons' damping isn't calculated, but taken as 0.1 eV. The transitions between bands are smeared by 0.1 eV, and their lifetimes, which would smooth peaks and dips, are left out.", "A reflectance is a flat surface's at normal incidence, and the colour is that of its mirror reflection in daylight. They and ε are means over polarisations. The film is free-standing and has that mean ε, and the sunlight is AM1.5G. The sphere is far smaller than the wavelength, and a value for a range is a mean over photon energy.", "These are the figures of the magnetic order that is given, and can change much with that order. The plasma energy and colour can be far off if the moments are false.", "The lowest plasmon is taken as the first energy at which ε₁ rises through zero with an ε₂ under 2, or under 5 if that zero is sharp. The strongest peak of energy loss can lie far higher. Over 8 eV ε₁ often grazes zero, so the plasmon can be many eV wide, and another zero could have counted. Its energy hasn't been tested against measurement.", "The remaining notes are on the crystal's structure and ground state.", "r²SCAN puts the magnetic metals Cr, Fe and Co too low in energy beside many of their compounds, so one that has been made can seem unstable, most of all where that element is among its competing phases.", "r²SCAN can give a metal moments that are too large, or that the real one lacks, and can choose the wrong order."], "caution": "The crystal's structure or ground state is in some doubt; see the notes after the results.", "values": {"unscreened_plasma_energy_of_free_electrons_eV": 2.29, "least_unscreened_plasma_energy_over_polarisations_eV": 1.9, "polarisation_of_plasmon_and_onset": "across c", "lowest_plasmon_eV": 18.35, "interband_onset_eV": null, "reflectance_percent": {"450 nm": 52, "550 nm": 53, "633 nm": 54, "650 nm": 54}, "permittivity_at_633_nm": {"ε1": 5.7, "ε2": 24}, "interband_ε2": {"0.5 eV": 41, "0.75 eV": 43, "1 eV": 39, "1.25 eV": 34, "1.5 eV": 28, "2 eV": 23, "3 eV": 20, "5 eV": 11}, "colour_CIELAB": {"L*": 78, "a*": 1, "b*": 0, "C*": 1}, "sunlight_absorbed_by_an_opaque_piece_percent": 44, "daylight_through_a_10_nm_film_percent": 19, "width_of_hyperbolic_range_eV": 0.0, "absorption_of_a_small_sphere_in_water_um2_per_um3": {"400 to 700 nm": 11, "700 to 1350 nm": 4.0}, "mean_interband_ε2_from_800_to_2500_nm": 37}, "structure": {"cell": {"a": 2.765, "c": 16.189}, "sites": [["V", "1a", 0, 0, 0], ["Fe", "1d", 0.5, 0.5, 0.5], ["Fe", "2h", 0.5, 0.5, 0.085], ["Fe", "2h", 0.5, 0.5, 0.2845], ["Al", "2g", 0, 0, 0.1789], ["Al", "2g", 0, 0, 0.3923]], "relaxed_in": "r²SCAN", "starting_structure": "a calculated one from the Alexandria database"}, "ground_state": {"method": "r²SCAN", "program": "dft", "energy_above_hull_meV_per_atom": 65, "magnetic_order": "ferrimagnetic", "kind_of_order_is_decided_in_this_method": false}, "notes_on_the_results": {"notes": ["The free electrons' plasma energy is 2.29 eV (2.5 across c and 1.9 along c). The plasmon is given for light polarised across c, where the crystal conducts best. That polarisation's ε₁ first rises through zero at 0.38 eV, but with an ε₂ of 48 that is too damped to count as a plasmon. The lowest zero that is sharp, or has little loss, is the plasmon at 18.35 eV.", "For light polarised across c, the ε₂ of the transitions between bands is already over 1 at 0.3 eV, the lowest energy that is looked at, so no onset is given. A clear window, in which it stays under 1 just above the plasmon, is looked for only where the plasmon lies under 5 eV.", "At 633 nm, depending on the polarisation, it reflects 56% across c and 50% along c, a contrast of 7 points by the unrounded values.", "The absorption of a small sphere of it in water has no strong, clear peak between 0.5 and 5 eV, but rises to 45 μm² per μm³ by 5 eV. The sphere's plasmon needs ε₁ near −3.5 and a small ε₂.", "From 4.57 eV to 5.24 eV, ε₁ is negative for one polarisation and positive for another, and that is the widest of several such stretches. But to count as hyperbolic it has to be larger in size than ε₂ in both, and no such range is 0.05 eV wide. Within that stretch it comes nearest at 4.80 eV, where ε is 1.1 + 10i across c and −1.4 + 11i along c.", "The remaining notes are on the crystal's structure and ground state.", "The magnetic order is undecided, since the lowest states are too close to rank with confidence."]}, "run_times": {"this_property": ["r²SCAN single point with independent-particle optics (10 atoms, 676 k-points, 338-point k-mesh for the optics, 124 bands, k·p interpolation between the k-points, spin-polarised): 3.5 min on 4 vCPUs (AMD EPYC)."]}}